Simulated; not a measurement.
{"formula": "TiNiRhPd", "space_group": "Pmmm", "property": "Bader charges", "method": {"name": "r²SCAN, with Bader's analysis of the density", "program": "our DFT code", "known_error": "In our tests on over 100 crystals, our DFT code's and VASP's mean charges of an element differed by 0.01 e in the median, and by about 0.3 e at most, in perchlorates, where our DFT code's match a calculation with all the electrons."}, "notes": ["A Bader charge is not an oxidation state: in a salt it's usually smaller, and in an alloy it also counts how the atoms share the space.", "Our own script averages the atoms' charges, and gives any maximum of the density on a bond between two like atoms of a non-metal or metalloid to those atoms.", "Electrons between the atoms, as in an electride, count as an atom's unless the density has a maximum there.", "The remaining notes are on the crystal's structure and ground state.", "r²SCAN can give a metal moments that are too large, or that the real one lacks, and can choose the wrong order."], "values": {"mean_charges_e": {"Ti": 1.54, "Ni": -0.15, "Rh": -0.71, "Pd": -0.68}, "mean_basin_volumes_Å3": {"Ti": 9.1, "Ni": 12.0, "Rh": 16.5, "Pd": 16.1}}, "structure": {"cell": {"a": 3.649, "b": 3.75, "c": 3.927}, "sites": [["Ti", "1a", 0, 0, 0], ["Ni", "1g", 0, 0.5, 0.5], ["Rh", "1f", 0.5, 0.5, 0], ["Pd", "1d", 0.5, 0, 0.5]], "relaxed_in": "r²SCAN", "starting_structure": "a calculated one from the Alexandria database"}, "ground_state": {"method": "r²SCAN", "program": "our DFT code", "energy_above_hull_meV_per_atom": 26, "magnetic_order": "ferromagnetic"}, "run_times": {"this_property": ["Our DFT code, r²SCAN single point with Bader charges (4 atoms, 4,050 k-points, spin-polarised): 41 s on 16 vCPUs (AMD EPYC)."]}}